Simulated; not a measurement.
{"material": "amorphous SiO₂/largely crystalline HfO₂ with an oxide layer of 75% B and 25% Ce", "family": "dipole layers between amorphous silica and largely crystalline hafnia", "design": {"dopant": "B", "codopant": "Ce", "share": 25}, "added_cations_1e14_per_cm2": {"B": 5.44, "Ce": 1.81}, "method": "Learned potentials made this structure. NEP89 quenched the two films, and PET-MAD relaxed them, and then, with every mass set to 25 u, melted the middle of the stack at 5000 K, held it at 3200 K for 4.5 ps, cooled it to 1400 K in 9 ps and then to 100 K, and relaxed it. r²SCAN at 500 eV (PAW, Γ point, dipole correction) then relaxed it for up to 12 steps, towards 0.12 eV/Å. Atoms tagged 0 stayed where the potentials put them, and those tagged 2 moved as one body. The undoped stacks' and crystalline oxides' values were calculated beforehand in the DFT code, with the same PAW files. A threshold shift is the vacuum step of a blank, which is the same stack with a layer of HfO₂, less this stack's.", "check_against_measurements": "This method missed its check: for six elements, differences between mean shifts were 0.32 V off, where 0.25 was allowed and predicting no change gives 0.44. That supports a large change's direction, and not its size. The other quantities are unchecked. No measured shift was compared for B. No measured shift was compared for Ce.", "limits": "There is no silicon channel, gate metal or fixed charge, and the layer was put at the interface by hand. The potentials have no explicit long-range electrostatics. PET-MAD's energies favour large dipoles more than r²SCAN's do, so it probably exaggerates differences between layers. The slab's free faces can set its gap. The melt's height is fixed by an assumed volume for each oxide, which the added thickness mostly repeats.", "note": "This is one small glass. Its step scatters from glass to glass by 0.6 to 1.2 V, depending on the layer, so only the mean of many is a prediction. A state's shares are as the DFT code divides it among the atoms, and another division would give other shares.", "zero_of_the_shifts": "The blank only adds HfO₂ to HfO₂, which should shift nothing, yet its vacuum step lies 0.26 ± 0.05 V from that of the stack with no layer, for an unknown cause. So the zero of these shifts is unsure by about that much, and those from the blank were mostly more negative than the measured ones.", "threshold_shift_of_all_cells_V": {"mean": -0.508, "standard_error": 0.073, "cells": 122, "mean_from_the_stack_with_no_layer": -0.241}, "r2SCAN": {"vacuum_step_hafnia_less_silica_eV": -1.312, "slab_gap_eV": 1.911, "highest_filled_state_shares": {"O": 0.95, "Si": 0.0, "Hf": 0.05, "B": 0.0, "Ce": 0.0}, "lowest_empty_state_shares": {"O": 0.04, "Si": 0.0, "Hf": 0.0, "B": 0.0, "Ce": 0.96}, "threshold_shift_V": 0.082, "largest_force_left_eV_per_angstrom": 0.116, "dopants": {"B": {"effective_coordination_number": 2.95, "oxygen_bond_angstrom": 1.369, "share_of_its_oxygens_on_Si": 0.44, "share_of_its_oxygens_on_Hf": 0.38}, "Ce": {"effective_coordination_number": 3.99, "oxygen_bond_angstrom": 2.148, "share_of_its_oxygens_on_Si": 0.5, "share_of_its_oxygens_on_Hf": 0.38}}, "Si_O_Si_bridges": 42, "oxygens_on_one_Si": 12, "O_O_bonds": 0}, "structure_from_the_learned_potentials": {"cell_angstrom": [10.5, 10.5, 29.0], "elements": "O Si O O Si Si O O O O O Si O Si O Si O O Si O O O O Si Si O Si O Si O Si O O O Si Si O O Si O O O Si O Si O Si Si Si O O O Si Si O O O Si O O O O O O O Si O O O O O O O O O Hf Hf O O O O O O O O Hf O O O O O O O Hf O O O O O O Hf Hf O O O O Hf O Hf Hf O O O Hf Hf O O O O Hf O O O Hf O Hf O O O Hf Hf Hf O Hf O Hf O Hf Hf Hf Hf O O Hf O B O O B B O O O O O Ce B O O O O B B Ce O", "tags": "100000110010011000101101101111001010101110010001001100001110001000001010212211122222122112221212211112211111122111121221112122222222221111221111111111111111111111111", "positions_angstrom": [[8.498, 9.178, 9.731], [5.124, 1.172, 6.366], [5.323, 3.706, 8.704], [8.865, 1.651, 6.069], [7.66, 2.62, 6.588], [10.136, 1.412, 7.039], [7.289, 2.218, 12.892], [3.879, 0.402, 10.575], [8.237, 4.099, 6.335], [4.528, 6.225, 8.71], [7.474, 9.159, 11.963], [8.641, 9.618, 8.196], [7.549, 8.554, 5.344], [0.914, 0.373, 11.347], [4.828, 3.896, 12.763], [0.167, 6.698, 8.73], [8.772, 8.165, 7.494], [3.753, 8.69, 9.171], [2.943, 10.033, 9.578], [9.89, 0.076, 7.917], [10.39, 4.064, 10.468], [8.783, 2.137, 10.455], [0.75, 8.021, 7.934], [0.238, 7.208, 11.869], [8.282, 10.35, 15.614], [2.434, 0.303, 8.23], [7.49, 8.265, 10.625], [7.936, 6.708, 10.979], [4.446, 4.92, 11.594], [3.564, 4.456, 10.272], [5.025, 7.752, 8.754], [9.002, 6.321, 5.525], [1.926, 0.626, 12.577], [10.246, 2.674, 8.068], [8.913, 9.587, 12.657], [6.013, 2.256, 8.901], [8.385, 10.224, 14.007], [3.163, 4.462, 7.307], [10.188, 2.608, 9.74], [1.755, 7.487, 12.24], [6.24, 2.107, 10.494], [3.552, 1.296, 5.986], [1.809, 5.321, 7.004], [8.341, 3.371, 17.595], [9.44, 5.14, 6.554], [1.423, 5.681, 8.557], [2.34, 0.419, 6.62], [9.741, 4.405, 11.909], [8.935, 7.883, 5.885], [7.305, 10.165, 7.471], [1.554, 9.694, 10.404], [9.861, 3.352, 13.102], [4.047, 4.688, 8.698], [1.264, 8.144, 6.385], [5.156, 1.198, 8.004], [0.493, 4.634, 6.284], [6.108, 8.099, 9.873], [7.525, 2.548, 11.378], [9.893, 0.095, 11.855], [9.471, 5.82, 8.031], [0.996, 1.225, 6.214], [10.416, 8.448, 5.481], [10.264, 5.777, 12.474], [2.024, 6.709, 6.138], [6.22, 2.295, 5.876], [6.49, 9.203, 6.423], [7.465, 2.416, 8.192], [5.609, 8.139, 7.278], [10.471, 7.124, 10.264], [2.268, 9.375, 6.097], [0.818, 1.645, 10.321], [5.518, 10.246, 5.688], [4.46, 5.002, 23.606], [5.555, 1.501, 19.947], [6.944, 10.251, 21.838], [8.419, 3.252, 23.225], [9.495, 6.663, 19.505], [5.749, 3.246, 18.049], [5.929, 5.417, 10.995], [1.694, 3.248, 21.839], [4.462, 8.5, 23.602], [6.941, 3.252, 21.843], [9.667, 3.26, 21.638], [4.462, 1.501, 23.603], [8.358, 8.322, 19.685], [5.829, 5.002, 22.133], [4.42, 10.253, 21.646], [7.75, 10.215, 18.36], [5.409, 5.02, 19.832], [1.694, 6.748, 21.842], [2.02, 1.496, 23.653], [9.714, 1.504, 23.591], [3.802, 10.164, 14.744], [0.581, 4.999, 22.124], [8.279, 1.65, 19.631], [7.274, 8.503, 23.654], [2.019, 4.996, 23.654], [2.846, 10.233, 17.998], [4.645, 2.187, 15.11], [0.296, 1.624, 20.01], [1.563, 1.403, 18.386], [0.584, 8.497, 22.122], [4.416, 6.754, 21.647], [0.284, 8.4, 20.049], [5.586, 8.615, 19.719], [0.064, 2.893, 17.674], [6.879, 1.514, 18.062], [3.035, 8.601, 20.045], [6.846, 5.031, 18.028], [0.584, 1.498, 22.122], [7.275, 1.5, 23.653], [5.216, 0.35, 17.645], [7.465, 1.203, 16.075], [7.144, 8.284, 17.997], [3.734, 0.89, 16.291], [2.02, 8.5, 23.653], [8.311, 4.926, 19.666], [6.943, 6.751, 21.843], [1.697, 10.249, 21.836], [9.448, 3.222, 19.541], [0.168, 1.656, 14.456], [3.856, 8.568, 12.341], [9.713, 5.004, 23.599], [4.266, 10.32, 19.53], [9.714, 8.5, 23.594], [8.42, 6.75, 23.226], [4.414, 3.257, 21.648], [9.667, 6.752, 21.637], [7.272, 5.001, 23.656], [3.165, 3.247, 23.232], [8.42, 10.25, 23.223], [5.832, 1.501, 22.131], [9.67, 10.252, 21.637], [3.167, 10.248, 23.229], [3.208, 7.4, 17.824], [4.302, 6.886, 19.366], [9.882, 0.063, 16.014], [1.763, 8.518, 18.556], [3.166, 6.747, 23.232], [5.832, 8.502, 22.131], [4.204, 3.174, 19.404], [5.777, 6.745, 17.924], [0.468, 4.826, 19.956], [9.345, 10.194, 19.595], [3.731, 6.216, 12.215], [3.128, 7.437, 12.25], [8.347, 6.626, 17.804], [0.876, 6.487, 18.474], [7.233, 5.561, 11.144], [0.391, 0.864, 15.569], [8.018, 4.373, 11.512], [6.606, 4.772, 15.975], [9.482, 3.444, 15.485], [2.792, 5.106, 19.322], [7.659, 8.971, 16.181], [3.979, 0.141, 12.741], [9.496, 3.213, 16.84], [2.982, 1.486, 19.912], [9.79, 8.224, 12.687], [1.589, 0.989, 16.204], [3.158, 2.535, 17.687], [1.486, 5.449, 19.184], [10.024, 2.819, 14.361], [6.173, 3.399, 14.551], [0.363, 10.172, 18.324]]}, "structure_after_r2SCAN": {"cell_angstrom": [10.5, 10.5, 29.0], "elements": "O Si O O Si Si O O O O O Si O Si O Si O O Si O O O O Si Si O Si O Si O Si O O O Si Si O O Si O O O Si O Si O Si Si Si O O O Si Si O O O Si O O O O O O O Si O O O O O O O O O Hf Hf O O O O O O O O Hf O O O O O O O Hf O O O O O O Hf Hf O O O O Hf O Hf Hf O O O Hf Hf O O O O Hf O O O Hf O Hf O O O Hf Hf Hf O Hf O Hf O Hf Hf Hf Hf O O Hf O B O O B B O O O O O Ce B O O O O B B Ce O", "tags": "100000110010011000101101101111001010101110010001001100001110001000001010212211122222122112221212211112211111122111121221112122222222221111221111111111111111111111111", "positions_angstrom": [[8.493, 9.142, 9.716], [5.124, 1.172, 6.366], [5.323, 3.706, 8.704], [8.865, 1.651, 6.069], [7.66, 2.62, 6.588], [10.136, 1.412, 7.039], [7.363, 2.153, 12.861], [3.854, 0.387, 10.593], [8.237, 4.099, 6.335], [4.528, 6.225, 8.71], [7.513, 8.979, 11.949], [8.641, 9.618, 8.196], [7.549, 8.554, 5.344], [0.888, 0.326, 11.306], [4.85, 3.709, 12.707], [0.167, 6.698, 8.73], [8.772, 8.165, 7.494], [3.753, 8.69, 9.171], [2.943, 10.027, 9.577], [9.89, 0.076, 7.917], [10.407, 4.067, 10.42], [8.804, 2.116, 10.413], [0.75, 8.021, 7.934], [0.274, 7.158, 11.862], [8.136, 10.2, 15.477], [2.434, 0.303, 8.23], [7.512, 8.169, 10.572], [7.945, 6.6, 10.862], [4.447, 4.8, 11.606], [3.552, 4.431, 10.262], [5.025, 7.752, 8.754], [9.002, 6.321, 5.525], [1.849, 0.521, 12.573], [10.246, 2.674, 8.068], [8.933, 9.506, 12.584], [6.013, 2.256, 8.901], [8.355, 10.19, 13.885], [3.163, 4.462, 7.307], [10.215, 2.596, 9.728], [1.8, 7.357, 12.205], [6.258, 2.092, 10.485], [3.552, 1.296, 5.986], [1.809, 5.321, 7.004], [8.236, 3.094, 17.416], [9.44, 5.14, 6.554], [1.423, 5.681, 8.557], [2.34, 0.419, 6.62], [9.748, 4.374, 11.86], [8.935, 7.883, 5.885], [7.305, 10.165, 7.471], [1.541, 9.66, 10.362], [9.915, 3.268, 12.985], [4.047, 4.688, 8.698], [1.264, 8.144, 6.385], [5.156, 1.198, 8.004], [0.493, 4.634, 6.284], [6.11, 8.068, 9.866], [7.558, 2.513, 11.349], [9.844, 0.031, 11.733], [9.471, 5.82, 8.031], [0.996, 1.225, 6.214], [10.416, 8.448, 5.481], [10.228, 5.743, 12.455], [2.024, 6.709, 6.138], [6.22, 2.295, 5.876], [6.49, 9.203, 6.423], [7.465, 2.416, 8.192], [5.609, 8.139, 7.278], [10.467, 7.12, 10.263], [2.268, 9.375, 6.097], [0.838, 1.635, 10.32], [5.518, 10.246, 5.688], [4.356, 4.704, 23.381], [5.447, 1.21, 19.72], [6.84, 9.952, 21.614], [8.315, 2.953, 23.001], [9.384, 6.386, 19.278], [5.635, 2.961, 17.805], [5.915, 5.356, 11.024], [1.59, 2.95, 21.615], [4.358, 8.202, 23.378], [6.837, 2.954, 21.618], [9.563, 2.961, 21.413], [4.358, 1.202, 23.378], [8.25, 8.049, 19.444], [5.725, 4.704, 21.908], [4.316, 9.955, 21.421], [7.719, 9.959, 18.094], [5.308, 4.722, 19.601], [1.59, 6.449, 21.617], [1.916, 1.198, 23.428], [9.61, 1.205, 23.367], [3.538, 9.677, 14.697], [0.477, 4.7, 21.9], [8.162, 1.368, 19.462], [7.17, 8.204, 23.429], [1.915, 4.697, 23.43], [2.737, 9.928, 17.801], [4.507, 1.616, 14.695], [0.181, 1.318, 19.784], [1.456, 1.113, 18.173], [0.48, 8.199, 21.898], [4.312, 6.455, 21.423], [0.178, 8.1, 19.82], [5.492, 8.339, 19.495], [-0.028, 2.641, 17.477], [6.745, 1.227, 17.929], [2.931, 8.276, 19.823], [6.739, 4.757, 17.836], [0.48, 1.199, 21.897], [7.171, 1.202, 23.428], [5.127, 0.003, 17.461], [7.23, 1.009, 15.891], [7.048, 8.026, 17.752], [3.618, 0.509, 16.096], [1.916, 8.201, 23.429], [8.208, 4.657, 19.46], [6.839, 6.452, 21.619], [1.593, 9.95, 21.612], [9.336, 2.933, 19.341], [0.064, 1.487, 14.315], [3.919, 8.392, 12.174], [9.609, 4.705, 23.374], [4.153, 10.014, 19.321], [9.61, 8.201, 23.369], [8.316, 6.451, 23.002], [4.31, 2.958, 21.423], [9.563, 6.454, 21.413], [7.168, 4.702, 23.431], [3.061, 2.949, 23.007], [8.317, 9.951, 22.999], [5.728, 1.202, 21.907], [9.566, 9.953, 21.413], [3.063, 9.949, 23.004], [3.117, 7.092, 17.598], [4.205, 6.597, 19.138], [9.695, 0.006, 15.954], [1.665, 8.206, 18.331], [3.062, 6.449, 23.007], [5.728, 8.203, 21.906], [4.081, 2.89, 19.171], [5.69, 6.48, 17.718], [0.37, 4.521, 19.732], [9.265, 9.912, 19.373], [3.727, 6.032, 12.332], [3.176, 7.279, 12.221], [8.246, 6.362, 17.57], [0.776, 6.183, 18.256], [7.223, 5.482, 11.102], [0.25, 0.694, 15.426], [8.018, 4.307, 11.473], [6.484, 4.517, 15.797], [9.385, 3.27, 15.33], [2.686, 4.794, 19.091], [7.53, 8.768, 15.932], [3.889, -0.045, 12.762], [9.397, 2.979, 16.667], [2.873, 1.195, 19.695], [9.886, 8.205, 12.706], [1.474, 0.721, 16.019], [3.079, 2.225, 17.467], [1.38, 5.142, 18.957], [9.964, 2.673, 14.22], [6.058, 3.039, 14.494], [0.282, 9.864, 18.112]]}, "run_times": ["melt and quench of 2 cells with the learned potential PET-MAD, 64 runs (165 atoms): 2,127 to 4,550 s each on 4 vCPUs (AMD EPYC, Intel Xeon).", "r²SCAN relaxation, 126 runs (165 atoms): 375 to 9,217 s each on 16 vCPUs (AMD EPYC, Intel Xeon).", "HSE06 single point, 3 runs (165 atoms): 893 to 955 s each on 16 vCPUs (Intel Xeon).", "r²SCAN relaxation, with no result as it passed its time limit: 21,604 s on 16 vCPUs (Intel Xeon)."]}